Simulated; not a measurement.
{"formula": "NaAuPo", "space_group": "Pnma", "property": "relaxed structure and formation energy", "method": {"name": "r²SCAN+rVV10", "program": "our DFT code", "known_error": "On compounds with a large volume per atom in our tests, it missed measured formation enthalpies by 0.06 eV per atom and volumes by 1.7% on average."}, "notes": ["The values with spin–orbit coupling rest on a further run, with no atom moved. All the others leave it out. In our tests on six compounds, our DFT code and VASP differed by 0.01 eV per atom on average in the coupling's effect on the formation energy.", "The hull is built from a list of measured and predicted phases of these elements, in the same method. Most of those were relaxed by a learned potential and then loosely by DFT, which in a few left the potential's cell as it was.", "In our tests the cohesive energies of 22 transition metals missed by 0.4 eV per atom on average, and a compound carries its elements' errors in proportion.", "Without spin–orbit coupling, which lowers free atoms of Tl, Pb, Bi and Po, the cohesive energy is too high.", "The density takes Po's mass number as 209.", "The formation energy is relative to bcc Na, fcc Au and simple cubic Po.", "Nearly all the compounds of Po from which the hull is built are copies of like elements' compounds, so a missing competing phase is likelier than usual.", "Polonium has no stable isotope, so this crystal is radioactive.", "Its two gaps alone don't show whether spin–orbit coupling has inverted the bands.", "Without spin–orbit coupling, the gap in r²SCAN+rVV10 of a compound of Pb, Bi or Po can be far wider than the real one, as it is in PbTe and Bi₂Te₃.", "With spin–orbit coupling a gap in r²SCAN+rVV10 is usually too narrow, unless the bands are inverted, so it needn't be nearer the real one than the gap without."], "values": {"formation_energy_eV_per_atom": -0.428, "energy_above_hull_meV_per_atom": 56, "cohesive_energy_eV_per_atom": 2.89, "band_gap_eV": 1.27, "gap_is_direct": false, "least_direct_gap_eV": 1.32, "density_g_per_cm3": 8.01, "volume_Å3_per_atom": 29.64, "magnetic_order": "none", "formation_energy_with_spin_orbit_eV_per_atom": -0.361, "band_gap_with_spin_orbit_eV": 0.9, "least_direct_gap_with_spin_orbit_eV": 0.93, "dimensions_of_bonding": 3, "is_polar": false, "nearest_neighbours_Å": {"Au–Po": 2.74, "Na–Au": 3.15}, "neighbours": {"Na": "4 Au (2 at 3.15 and 2 at 3.30 Å) and 4 Po (1 at 3.17 and 3 at 3.22 Å)", "Au": "2 Po at 2.74 Å, 2 Au at 2.94 Å and 4 Na (2 at 3.15 and 2 at 3.30 Å)", "Po": "2 Au at 2.74 Å (65° apart) and 4 Na (1 at 3.17 and 3 at 3.22 Å)"}, "shortest_distances_of_other_pairs_Å": {"Na–Na": 3.71}, "lowest_mixture_of_other_formulas": [{"formula": "Na2Po", "space_group": "Fm-3m", "share_of_atoms": 0.4, "formation_energy_eV_per_atom": -0.943, "structure_is_by_analogy": true}, {"formula": "Au", "share_of_atoms": 0.333}, {"formula": "NaPo3", "space_group": "Im-3m", "share_of_atoms": 0.267, "formation_energy_eV_per_atom": -0.4, "structure_is_by_analogy": true}], "energy_above_that_mixture_meV_per_atom": 56}, "structure": {"cell": {"a": 11.466, "b": 5.872, "c": 5.282}, "sites": [["Na", "4c", 0.0985, 0.25, 0.4835], ["Au", "4a", 0, 0, 0], ["Po", "4c", 0.3414, 0.25, 0.7701]], "relaxed_in": "r²SCAN+rVV10", "before_relaxation": {"source": "a guess, made by putting other elements into another crystal's structure, with its cell estimated from like compounds, by learned potentials and a fit to DFT's volumes", "space_group": "Pnma", "cell": {"a": 11.107, "b": 6.101, "c": 5.615}, "sites": [["Na", "4c", 0.1072, 0.25, 0.452], ["Au", "4a", 0, 0, 0], ["Po", "4c", 0.3464, 0.25, 0.7697]]}}, "notes_on_the_results": {"notes": ["DFT reaches this structure both by itself and after a learned potential has taken the relaxation's first steps. No distortion of lower symmetry was looked for, except any that an order of spins or orbitals brings, so the crystal may be unstable against one.", "Another structure of this formula, one built by analogy with a form of NaAuTe, in space group P6_3/mmc, lies 17 meV per atom above the crystal.", "The relaxed crystal is itself among the listed phases, one built by analogy with a form of NaAuTe.", "No moments survive from a start with parallel spins.", "The band gap is indirect, from a point near k = (0, 0, 0.25) to a point near k = (0.11, 0, 0). The least direct gap lies at Γ. Here k is in the reciprocal axes of the conventional cell."]}, "run_times": {"relaxation_and_ground_state": ["The learned potential PET-MAD, first guess at the structure, which DFT may not use (12 atoms): 8 s on 4 vCPUs (Intel Xeon).", "Our DFT code, r²SCAN+rVV10 single point, 4 runs (12 atoms): from 16 s (18 k-points) to 72 s (24 k-points, spin-polarised) on 4 vCPUs (Intel Xeon), summing to 3.4 min.", "Our DFT code, r²SCAN+rVV10 relaxation, 2 runs (12 atoms): 1.8 min (18 k-points, 7 steps) and 4.4 min (24 k-points, 14 steps) on 4 vCPUs (Intel Xeon).", "Our DFT code, r²SCAN+rVV10 single point with band energies (12 atoms, 24 k-points, bands at 56 k-points): 9 s on 16 vCPUs (AMD EPYC).", "Our DFT code, r²SCAN+rVV10 single point with band energies (12 atoms, 24 k-points, bands at 16 k-points): 31 s on 4 vCPUs (Intel Xeon).", "Our DFT code, r²SCAN+rVV10+SOC single point with band energies, 2 runs (12 atoms, 18 k-points): 67 s (bands at 13 k-points) and 9.7 min (with a search for the band edges over many further k-points) on 16 vCPUs (Intel Xeon).", "Together these used 3.6 vCPU-hours."]}}